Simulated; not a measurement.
{"formula": "Tb2FeSi2", "space_group": "C2/m", "property": "altermagnetism and spin splitting", "method": {"name": "r²SCAN", "program": "our DFT code", "known_error": "Its classing of a given order agreed with a second analysis for all 137 antiferromagnets in our tests, so it is as sure as the calculated order and structure."}, "notes": ["In the calculated order, spins are opposed in half of the Fe–Fe pairs at 3.22 Å and in all at 4.18 Å. The real crystal's pattern can be another.", "The class leaves out the moments of the 4f electrons that are held in the core, and so holds only while those have no order of their own.", "The remaining notes are on the crystal's structure and ground state.", "Tb is calculated as trivalent, with its 4f electrons held in the core, so their moment and levels are left out. Its PAW file is pslibrary's, regenerated with an added f projector that was set by agreement with VASP.", "r²SCAN puts the magnetic metals Cr, Fe and Co too low in energy beside many of their compounds, so one that has been made can seem unstable, most of all where that element is among its competing phases.", "r²SCAN can give a metal moments that are too large, or that the real one lacks, and can choose the wrong order."], "caution": "The crystal's structure or ground state is in some doubt; see the notes after the results.", "values": {"is_altermagnet_without_4f_moments": false, "largest_spin_moment_within_a_sphere_without_4f_moments_μB": 2.43}, "structure": {"cell": {"a": 10.576, "b": 4.18, "c": 10.085, "beta": 118.67}, "sites": [["Tb", "4i", -0.0013, 0, 0.1728], ["Tb", "4i", 0.1889, 0, 0.6077], ["Fe", "4i", 0.2743, 0, 0.1316], ["Si", "4i", 0.3498, 0, 0.936], ["Si", "4i", 0.4948, 0, 0.6207]], "relaxed_in": "r²SCAN", "starting_structure": "a measured one from the Crystallography Open Database"}, "ground_state": {"method": "r²SCAN", "program": "our DFT code", "energy_above_hull_meV_per_atom": 28, "magnetic_order_without_4f_moments": "antiferromagnetic"}, "notes_on_the_results": {"notes": ["It isn't an altermagnet, since a translation takes one spin's atoms to the other's, which makes the two spins' bands the same at every k-point. None of the orders that were searched is one.", "The remaining notes are on the crystal's structure and ground state.", "In its magnetic order, a distortion shifts atoms by up to 0.03 Å, which is averaged out in the structure that is given."]}}